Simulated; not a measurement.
{"formula": "CaRuVO6", "space_group": "P-31c", "property": "altermagnetism and spin splitting", "method": {"name": "r²SCAN", "program": "dft", "known_error": "Its classing of a given order agreed with a second analysis for all 137 antiferromagnets in our tests, so it is as sure as the calculated order and structure."}, "notes": ["These values belong to the calculated collinear order, which may well not be the real one, and another order would have others.", "The remaining notes are on the crystal's structure and ground state.", "A non-collinear magnetic order, of which none was calculated, may be lower.", "r²SCAN can choose the wrong magnetic order, or give one to a crystal that really has none."], "caution": "The crystal's structure or ground state is in some doubt; see the notes after the results.", "values": {"is_altermagnet": false, "largest_spin_moment_within_a_sphere_μB": 1.53}, "structure": {"cell": {"a": 5.047, "c": 9.973}, "sites": [["Ca", "2b", 0, 0, 0], ["Ru", "2c", "1/3", "2/3", 0.25], ["V", "2d", "2/3", "1/3", 0.25], ["O", "12i", 0.0096, 0.3773, 0.6453]], "relaxed_in": "r²SCAN", "starting_structure": "a calculated one from the Alexandria database"}, "ground_state": {"method": "r²SCAN", "program": "dft", "energy_above_hull_meV_per_atom": 67, "magnetic_order": "antiferromagnetic"}, "notes_on_the_results": {"notes": ["In the calculated order, spins are opposed in 2/3 of the Ru–Ru pairs at 5.05 Å and in 2/3 at 5.78 Å. The real crystal's pattern can be another.", "It isn't an altermagnet, since a translation takes one spin's atoms to the other's, which makes the two spins' bands the same at every k-point. None of the orders that were searched is one.", "The remaining notes are on the crystal's structure and ground state.", "Without a U, the gap in r²SCAN of a compound with moments on an open d shell can be several times too narrow.", "The ground state leaves out spin–orbit coupling, which is strong on Ru, and can change or remove the moments, and with them the order and any gap."]}}